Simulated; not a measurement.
{"formula": "AlF3", "space_group": "R-3c", "property": "point defect", "of": {"defect": "interstitial Mo"}, "method": {"name": "HSE06 supercell at one k-point, with the atoms relaxed from where r²SCAN left them after a search in PBEsol, and corrected for its size", "program": "VASP 6.6.1, with our DFT code for the band gap and the permittivities, and pydefect 0.10.1 for the correction", "known_error": "Twelve levels of V to Ni in five semiconductors, none an oxide or halide, lay 0.2 eV too near the valence band on average and up to 0.75; those tests had no relaxation in the hybrid and no 4d or 5d guest. This method failed a later check on impurities of many sorts, though it would have passed without the cases in Ge. It missed 11 of 52 measured levels, and we allowed at most a fifth. With each missed one put at a band edge, it was off by 17% of the gap on average, and a guess of mid-gap by 24%. That leaves out 54 more, which it hadn't settled or hadn't been run for. Of the 33 in hosts other than Ge it missed 2, and was off by 9%, against that guess's 24%."}, "notes": ["Charges from +6 to −4 were calculated, in a supercell of 64 atoms whose images lie 9.8 Å apart. There, at one mean-value k-point, away from Γ, VASP relaxed 39 defect structures with PBEsol, and then, with r²SCAN, the best at each charge that the defect held. A relaxation stops, often at its first step in the second functional, once it is predicted to gain under 4 meV more in the first or 8 meV in the second, and that gain is counted. One that runs out of steps may have up to 50 meV left. The size correction (after Kumagai and Oba) uses a static permittivity of 4.7 to 4.9 by axis.", "Each charge's spin was chosen at a k-point that splits degenerate levels, and in PBEsol unless another came close there, so a higher one may be the true one. Only its likeliest places were calculated, so a lower one may have been missed. Only the nearest neighbours are listed, so longer bonds may be left out.", "The remaining notes are on the crystal's structure and ground state.", "The gap of a halide in r²SCAN is typically 25 to 35% too narrow, by our tests."], "caution": "Some of these results are doubtful; see the notes after them.", "values": {"stable_charges": null, "transition_levels": null}, "structure": {"cell": {"a": 4.884, "c": 12.482}, "sites": [["Al", "6b", 0, 0, 0], ["F", "18e", 0.4136, 0, 0.25]], "relaxed_in": "r²SCAN", "starting_structure": "a measured one from the Crystallography Open Database"}, "ground_state": {"method": "r²SCAN", "program": "our DFT code", "energy_above_hull_meV_per_atom": 0, "magnetic_order": "none"}, "notes_on_the_results": {"notes": ["The defect's levels aren't settled, since at a charge of +5 a run didn't finish or didn't settle. The study goes on without counting those runs of the defect, so none of the numbers below is settled.", "VASP then relaxed the perfect cell and eleven of the defect's structures in HSE06, on the same lattice. The perfect cell's atoms moved by up to 0.01 Å, which gained 0.01 eV, and the defect's structures were given the same moves beforehand. The valence-band top is the perfect cell's highest level, moved by r²SCAN's step from its k-point to the true top. The gap of 10.52 eV is HSE06's by our DFT code on r²SCAN's structure, plus the 0.01 eV by which relaxing widened it at the cell's k-point.", "As the Fermi level rises through the gap, the defect's charge goes from +4 to +3, then +2, then +1, then 0, then −1, then −3. (+4/+3) lies 1.56 eV above the valence-band top and 8.96 eV below the conduction-band bottom. (+3/+2) lies 3.31 eV above the valence-band top and 7.21 eV below the conduction-band bottom. (+2/+1) lies 6.38 eV above the valence-band top and 4.14 eV below the conduction-band bottom. (+1/0) lies 7.89 eV above the valence-band top and 2.63 eV below the conduction-band bottom. (0/−1) lies 8.96 eV above the valence-band top and 1.57 eV below the conduction-band bottom. (−1/−3) lies 10.25 eV above the valence-band top and 0.27 eV below the conduction-band bottom. It takes more than one electron at once (negative U), and there the charge −2 lies 0.10 eV higher.", "Counting from the valence-band top, the study from r²SCAN's energies, in HSE06's gap of 10.51 eV on r²SCAN's structure, has (+4/+3) at 1.70 eV; (+3/+2) at 3.30 eV; (+2/+1) at 6.46 eV; (+1/0) at 7.86 eV; (0/−1) at 9.00 eV; (−1/−3) at 10.30 eV.", "At a charge of +4, with two unpaired electrons and 94% of the atoms' spin on one Mo, it has 7 F at 1.95 to 2.18 Å. At a charge of +3, with one unpaired electron and 93% of the atoms' spin on one Mo, it has 6 F at 2.05 to 2.07 Å. At a charge of +2, with two unpaired electrons and 95% of the atoms' spin on one Mo, it has 6 F at 2.06 to 2.14 Å and 1 Al at 2.47 Å. At a charge of +1, with one unpaired electron and 95% of the atoms' spin on one Mo, it has 6 F at 2.11 to 2.22 Å and 1 Al at 2.39 Å. At a charge of 0, with two unpaired electrons and 92% of the atoms' spin on one Mo, it has 4 F at 2.03 to 2.14 Å and 2 Al at 2.46 Å, and one F atom has moved 1.2 Å away from it.", "The defect's own relaxation in HSE06 gained 0.06 eV at +6, 0.06 eV at +5, 0.04 eV at +4, 0.03 eV at +3, 0.02 eV at +2, 0.01 eV at +1, 0.04 eV at 0, 0.02 eV at −1, 0.02 eV at −2, 0.03 eV at −3 and 0.56 eV at −4.", "At a charge of +1 the defect can capture a hole from the valence-band top, which frees 6.38 eV. Its luminescence isn't settled, since its levels aren't, so these numbers are only for information. The atoms then move, by 1.6 amu^½ Å in mass-weighted distance, and give 1.43 eV to phonons, so the emission peaks at 4.95 eV. Of that relaxation, 0.69 eV is the correction for the cell's size, mostly for the ions' polarisation beyond it. The motion and its forces are only those within the cell. By the forces that set off that motion, the phonons' mean energy is 73 meV, and so the Huang–Rhys factor is 20. That makes the band 0.76 eV wide at half its height in the cold, and 0.81 eV at 300 K. The two states' parabolas cross 4.3 eV up, which is the classical barrier to capture without light. Any error in HSE06's gap passes into these energies.", "At a charge of +5 at least one starting structure didn't settle, or rearranged the whole cell, and is left out. Where Mo has a partly filled d or f shell, its levels are less sure, since its starting structures and spins come from semilocal functionals, and a hybrid too can misplace such a shell. That near the conduction-band bottom, and at so high a charge, (−1/−3) may not lie in the gap at all, given the error of the correction for the cell's size.", "No functional gave this defect settled charges or levels, so there are none to compare."]}, "run_times": {"this_property": ["Our DFT code, r²SCAN single point (8 atoms, 5×5×5 k-mesh): 4 s on 4 vCPUs (AMD EPYC).", "Our DFT code, HSE06 single point with band energies (8 atoms, 4×4×4 k-mesh, bands at 1 k-point): 8 s on 16 vCPUs (AMD EPYC).", "Our DFT code, r²SCAN single point with band energies (8 atoms, 6×6×6 k-mesh, bands at 4 k-points): 4 s on 4 vCPUs (AMD EPYC).", "Our DFT code, r²SCAN DFPT Γ-point phonons, permittivity and Born charges with their ground state (8 atoms, 5×5×5 k-mesh, further k-points of its own for the field's response): 8 s on 16 vCPUs (AMD EPYC).", "pydefect, finite-size charge corrections, 55 runs: 1 to 4 s each on 4 vCPUs (AMD EPYC), summing to 2.3 min.", "Its runs, timed or not, include those on the perfect crystal, and the semilocal search for the defect's structures."]}}